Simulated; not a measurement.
{"formula": "Hf3Ru3Ge2Si", "space_group": "P-62m", "property": "Mössbauer parameters", "of": {"nucleus": "99Ru"}, "method": {"name": "r²SCAN", "program": "dft", "known_error": "In our tests its isomer shifts missed 11 measured ones by 0.06 mm/s on average, of a range of 1.9."}, "notes": ["The parameters are for atoms at rest. Velocities are for the γ ray of 89.4 keV. The coupling is eQVzz, for the excited level's tabulated quadrupole moment Q of +231 mb (Stone, IAEA, INDC(NDS)-0833, 2021).", "The isomer shift is against Ru metal, from the density at the nucleus by a straight line that is fitted to the measured shifts of 11 sites. Four of those are complex ions, which we calculated in salts of our own choice. We haven't compared this nucleus's calculated couplings with measured ones.", "Spin–orbit coupling is left out, which can move the gradients at and beside Hf. In our tests it moved some heavy elements' by next to nothing, and Bi's in Bi₂Se₃ by over half."], "values": {"sites": {"Ru": {"isomer_shift_mm_per_s": -0.3, "quadrupole_coupling_mm_per_s": 0.13, "Vzz_1e21_V_per_m2": 1.68, "asymmetry": 0.51, "Vzz_axis": "along c"}}}, "structure": {"cell": {"a": 6.718, "c": 3.661}, "sites": [["Hf", "3f", 0.4093, 0, 0], ["Ru", "3g", 0.7586, 0, 0.5], ["Ge", "2d", "1/3", "2/3", 0.5], ["Si", "1a", 0, 0, 0]], "relaxed_in": "r²SCAN", "starting_structure": "a calculated one from the Open Quantum Materials Database"}, "ground_state": {"method": "r²SCAN", "program": "dft", "energy_above_hull_meV_per_atom": 0, "magnetic_order": "none"}, "notes_on_the_results": {"notes": ["By Löwdin's projections, Ru's d orbitals hold 7.42 electrons, and dxy + dx²−y² − (dxz + dyz)/2 − dz² is −0.20, with z along the axis of Vzz. These counts move charge from anions to cations, so they compare only between sites with like neighbours, and to about 0.03 electron. A positive imbalance makes Vzz more positive, but uneven p orbitals, which aren't counted, often outweigh it."]}, "run_times": {"this_property": ["r²SCAN single point with electric field gradients (9 atoms, 3,168 k-points): 25 s on 16 vCPUs (AMD EPYC).", "r²SCAN single point with electric field gradients (9 atoms, 1,700 k-points): 55 s on 4 vCPUs (AMD EPYC).", "r²SCAN single point (9 atoms, 896 k-points): 46 s on 4 vCPUs (AMD EPYC).", "Together these used 13 vCPU-minutes."]}}